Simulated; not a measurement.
{"formula": "Ca3Ga5", "space_group": "Cmcm", "property": "Seebeck coefficient against doping and temperature", "of": {"carriers": "holes"}, "method": {"name": "Boltzmann equation at a constant relaxation time, on r²SCAN's bands with spin–orbit coupling", "program": "The DFT code and BoltzTraP2 26.3.1", "known_error": "In our tests on six undoped semimetals at 300 K, it had the wrong sign in four, and missed the measured coefficients by 9 to 177 μV/K. In later tests with the DFT code on ScAs and WSi₂, whose bands overlap by over 1 eV, it had the right signs, and missed their small coefficients by up to 7 μV/K. Our only test on a doped crystal whose bands overlap by over 0.1 eV in r²SCAN was Cu₃SbSe₄, which is really a semiconductor, and there it missed measured coefficients by up to 340 μV/K. Our checks add no k-points between the lines that a note describes, so a value can occasionally be off by several times what they show, above all where many bands cross near an edge, as in a supercell."}, "notes": ["Each mass is that of one parabolic band with as many holes and the same conductivity or Seebeck coefficient. Those are of the holes alone, and count the undoped crystal's own among them.", "The values without an axis are for grains of all orientations side by side.", "While one sign of carrier conducts, the coefficient depends on how the relaxation time changes with energy, and not on its length. The second set of values has scattering in proportion to the density of states, which in doped crystals missed measurements by more, nearly always falling short, and sometimes had the wrong sign. Among undoped semimetals it had the measured sign in CoSi, NbP, NbAs, TaAs and ScAs, but on r²SCAN's bands not in Fe₂VAl.", "Doping only moves the Fermi level in the static crystal's bands, which is crude at 10²¹ per cm³. Phonon drag and polarons are left out, and whether the crystal can be so doped or so heated isn't calculated."], "caution": "Some of these results are doubtful; see the notes after them.", "values": {"net_doping_per_cm3": [1e+18, 1e+19, 1e+20, 1e+21], "seebeck_coefficient_microvolt_per_K": {"300 K": [5, 5, 4, 4], "600 K": [11, 11, 11, 10], "900 K": [19, 19, 19, 17]}, "seebeck_coefficient_with_scattering_by_density_of_states_microvolt_per_K": {"300 K": [2, 2, 2, 2], "600 K": [5, 5, 5, 3], "900 K": [9, 9, 9, 5]}, "seebeck_coefficient_by_axis_microvolt_per_K": {"a": {"300 K": [2, 2, 2, 1], "600 K": [7, 7, 6, 4], "900 K": [13, 13, 12, 9]}, "b": {"300 K": [2, 2, 3, 5], "600 K": [7, 7, 7, 10], "900 K": [11, 11, 12, 15]}, "c": {"300 K": [13, 13, 12, 11], "600 K": [26, 26, 26, 24], "900 K": [38, 38, 38, 35]}}, "conductivity_over_relaxation_time_1e18_per_ohm_m_s": {"300 K": [170, 170, 170, 180], "600 K": [170, 170, 170, 180], "900 K": [170, 170, 170, 180]}, "conductivity_over_relaxation_time_by_axis_1e18_per_ohm_m_s": {"a": {"300 K": [310, 310, 310, 310], "600 K": [300, 300, 310, 310], "900 K": [300, 300, 300, 310]}, "b": {"300 K": [86, 86, 86, 90], "600 K": [87, 87, 87, 91], "900 K": [88, 88, 88, 92]}, "c": {"300 K": [120, 120, 130, 140], "600 K": [120, 120, 130, 140], "900 K": [120, 120, 130, 140]}}, "undoped_seebeck_coefficient_microvolt_per_K": {"300 K": 5, "600 K": 11, "900 K": 19}, "undoped_seebeck_coefficient_with_scattering_by_density_of_states_microvolt_per_K": {"300 K": 2, "600 K": 5, "900 K": 9}, "undoped_seebeck_coefficient_by_axis_microvolt_per_K": {"a": {"300 K": 2, "600 K": 7, "900 K": 13}, "b": {"300 K": 2, "600 K": 7, "900 K": 11}, "c": {"300 K": 13, "600 K": 26, "900 K": 38}}, "undoped_conductivity_over_relaxation_time_1e18_per_ohm_m_s": {"300 K": 170, "600 K": 170, "900 K": 170}, "undoped_conductivity_over_relaxation_time_by_axis_1e18_per_ohm_m_s": {"a": {"300 K": 310, "600 K": 300, "900 K": 300}, "b": {"300 K": 86, "600 K": 87, "900 K": 88}, "c": {"300 K": 120, "600 K": 120, "900 K": 120}}, "undoped_carriers_of_each_sign_per_cm3": {"300 K": 3.2e+21, "600 K": 3.2e+21, "900 K": 3.2e+21}, "fermi_level_below_the_valence_band_top_eV": {"300 K": [0.79, 0.79, 0.79, 0.88], "600 K": [0.78, 0.78, 0.79, 0.87], "900 K": [0.78, 0.78, 0.79, 0.87]}, "conductivity_mass_in_electron_masses": {"300 K": [0.71, 0.71, 0.72, 0.82], "600 K": [0.72, 0.72, 0.73, 0.81], "900 K": [0.73, 0.73, 0.74, 0.81]}, "seebeck_mass_in_electron_masses": {"300 K": [0.47, 0.47, 0.44, 0.47], "600 K": [0.58, 0.58, 0.57, 0.59], "900 K": [0.66, 0.66, 0.66, 0.67]}, "highest_power_factor_over_relaxation_time_1e10_W_per_m_K2_s": {"300 K": 0.39, "600 K": 2.2, "900 K": 6.0}, "doping_at_that_power_factor_per_cm3": {"300 K": 1e+17, "600 K": 1e+17, "900 K": 1e+17}, "seebeck_coefficient_at_that_power_factor_microvolt_per_K": {"300 K": 5, "600 K": 11, "900 K": 19}, "overlap_of_these_bands_eV": 1.85}, "structure": {"cell": {"a": 4.424, "b": 10.715, "c": 14.946}, "sites": [["Ca", "4c", 0, 0.1294, 0.25], ["Ca", "8f", 0, 0.4107, 0.1094], ["Ga", "4c", 0, 0.8353, 0.25], ["Ga", "8f", 0, 0.116, 0.0335], ["Ga", "8f", 0, 0.2922, 0.5996]], "relaxed_in": "r²SCAN", "starting_structure": "a calculated one from the Materials Project"}, "ground_state": {"method": "r²SCAN", "program": "dft", "energy_above_hull_meV_per_atom": 0, "magnetic_order": "none"}, "notes_on_the_results": {"notes": ["The undoped crystal's own electrons and holes change the coefficient by 10 μV/K or more up to 10²¹ per cm³ at 300 K, up to 10²¹ at 600 K and up to 10²¹ at 900 K, and the second set's often at heavier doping and lower temperature too. Those values hang on the overlap, and on giving electrons and holes the same relaxation time. r²SCAN can close a real gap. HSE06 gives these bands no gap.", "The bands have an overlap of 1.85 eV, against an overlap of 1.80 eV without spin–orbit coupling. A narrow gap or an overlap can change much with the method, and these results with it.", "The sums count the calculated bands' states within 1.2 eV of the band edges, with BoltzTraP2's limit on the Fermi function's argument (fd._FD_XMAX) set to 60. For the second set, our script finds the mean squared velocity at each energy in bins of 0.005 meV, on up to eight randomly shifted k-meshes.", "BoltzTraP2 interpolated the bands from 2,931 k-points that symmetry leaves distinct, and misses further points in and around the overlap by about 4 meV. The crystal's lattice planes lie up to 14.9 Å apart, so each k-point near a band edge was put on a line of 16 across the zone, at right angles to those planes. As a check, the sums were repeated with lines of half as many, and with a Fourier series that is smoother from one line to the next, and on a coarser mesh of the interpolated bands, each time with other random shifts. That changes the given tables of Seebeck coefficients and conductivities by 2% or less, with a coefficient's size taken as at least 86 μV/K and at most 500.", "If the real crystal has a gap, even HSE06 may leave it too narrow or closed, since the structure was relaxed without one, which can move the bonds that set it.", "The undoped values hang on the overlap, and the coefficient above all on the assumption that electrons and holes have the same relaxation time.", "The highest power factor is sought among the dopings of 10¹⁷ to 10²¹ per cm³ that give the coefficient the carriers' own sign, and leave the Fermi level within 0.5 eV of the overlap. At 300, 600 and 900 K it is still rising at one of those limits. At 300, 600 and 900 K its coefficient is under 100 μV/K in size, so the carriers' own conduction of heat would leave a poor thermoelectric."]}, "run_times": {"this_property": ["r²SCAN+SOC single point with band energies, 6 runs (16 atoms, 160 k-points): from 50 s (bands at 32 k-points) to 2.3 min (bands at 165 k-points) on 16 vCPUs (AMD EPYC), summing to 11 min.", "r²SCAN+SOC single point with band energies, 12 runs (16 atoms, 160 k-points, bands at 188 k-points): 4.9 to 9.3 min each on 16 vCPUs (Intel Xeon), summing to 78 min.", "BoltzTraP2, band interpolation and Boltzmann transport, 4 runs (16 atoms, 20 bands): from 84 s (2,040 irreducible k-points) to 2.5 min (2,931 irreducible k-points) on 4 vCPUs, summing to 7.1 min.", "Together these used 24 vCPU-hours."]}}